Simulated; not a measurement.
{"formula": "Ba2CrNbS6", "space_group": "C2/m", "property": "a calculation that gave no result", "of": {"calculation": "a search for hops in a learned potential", "settings": {"ion": "S", "by": "interstitial"}}, "method": {"name": "a search for hops in a learned potential, for the crystal as relaxed in r²SCAN", "program": "UPET 0.3.1, and the DFT code"}, "notes": ["The remaining notes are on the crystal's structure and ground state.", "r²SCAN can choose the wrong magnetic order, or give one to a crystal that really has none."], "caution": "The crystal's structure or ground state is in some doubt; see the notes after the results.", "structure": {"cell": {"a": 11.84, "b": 6.819, "c": 12.382, "beta": 112.58}, "sites": [["Ba", "4i", 0.1276, 0, 0.3667], ["Ba", "4i", 0.2868, 0, 0.8772], ["Cr", "4i", 0.4266, 0, 0.2432], ["Nb", "2a", 0, 0, 0], ["Nb", "2d", 0, 0.5, 0.5], ["S", "4i", 0.222, 0, 0.1001], ["S", "4i", 0.3671, 0, 0.6106], ["S", "8j", 0.0147, 0.2516, 0.8652], ["S", "8j", 0.1226, 0.257, 0.6425]], "relaxed_in": "r²SCAN", "starting_structure": "a calculated one from the Alexandria database"}, "ground_state": {"method": "r²SCAN", "program": "dft", "energy_above_hull_meV_per_atom": 24, "magnetic_order": "antiferromagnetic"}, "notes_on_the_results": {"notes": ["No barrier is given for interstitial S, since the search in the learned potential failed to reach the saddle of a hop that may decide the barrier. So DFT had no sound path to calculate. The search ran in the learned potential PET-OMat, in a supercell of 120 atoms that repeats every 11.8 Å, with the crystal's lattice held. The interstitial and its saddles were then relaxed again in a cell of 240 atoms (18.7 Å), whose energies are given. The potential has no notion of charge. The interstitial can rest in several forms. Form A is at (0.03, 0.14, 0.53), with 1 Nb at 2.43 Å and 1 S at 2.08 Å. Form B, which is 0.24 eV higher, is at (0.06, 0.00, 0.57), with 2 Ba at 3.16 to 3.26 Å and 2 S at 2.12 Å. Form C, which is 0.47 eV higher, is at (0.18, 0.34, 0.48), with 1 Nb at 2.42 Å, 2 Ba at 3.02 to 3.11 Å, 1 S at 2.07 Å and 1 more S at 2.84 Å. Form D, which is 0.44 eV higher, is at (0.16, 0.28, 0.54), with 1 Nb at 2.41 Å, 2 Ba at 3.09 to 3.18 Å, 1 S at 2.09 Å and 1 more S at 2.72 Å. Form E, which is 0.46 eV higher, is at (0.10, 0.19, 0.16), with 1 Nb at 2.48 Å, 2 Ba at 3.11 Å, 1 S at 2.08 Å and 1 more S at 2.90 Å. Form H, which is 0.50 eV higher, is a pair of S atoms 2.07 Å apart that share one S1 site. Form N, which is 0.81 eV higher, is a pair of S atoms 2.82 Å apart that share one S3 site. Form F is 0.47 eV higher, G is 0.51 eV higher, I is 0.51 eV higher, J is 0.56 eV higher, K is 0.67 eV higher, L is 0.63 eV higher and M is 0.70 eV higher. Energies are counted from the interstitial's lowest form. The interstitial's lowest hops are one from form A to form A, of 0.92 Å along [101], with its saddle at 0.11 eV; one from form A to form B, of 1.07 Å, at 0.52 eV; one from form A to form A, of 2.15 Å, at 0.52 eV; one from form A to form D, of 1.74 Å, at 0.55 eV; one from form D to form C, of 1.04 Å, at 0.56 eV. Of 64 candidate hops, 32 were followed to a saddle. The search dropped 6 of the 64 beforehand, for lying over about 5 eV halfway or for sliding to another resting place. As the potential relaxes them, without DFT, the hops that it followed to a saddle cross the crystal along [101] at 0.87 eV, which is at best an upper limit. That figure doesn't count as a value. Halfway along, and roughly relaxed by the potential in the smaller cell, 2 hops whose saddles weren't reached lie at 0.16 eV (though its saddle is probably over 0.46) and 0.79 eV. The search broke down there, so that is no result. Their bands had their highest images at 17.26 eV and 1.04 eV when given up, which is no result either. Every barrier, place, length and energy here, but the perfect crystal's, comes from structures that the learned potential relaxed and DFT didn't. Fixed settings of the search for hops, unless a run says otherwise: BFGS relaxes the defect's forms to 0.015 eV/Å or for 150 steps, whichever comes first. Each hop is first relaxed halfway along, in up to 5 of the roomiest ways past the atoms in between. Only hops that may bear on a barrier, and a few more, get a band, by one of those ways. Another way gets one only if its middle lies below that band's top, so a lower way can be missed. A band starts with 5 to 9 images between its ends, and has springs of 1 eV/Å² and the improved tangent. FIRE moves it to 0.3 eV/Å or for 25 steps, and then, with its top image climbing and looser limits for the others, to 0.04 eV/Å or for 80 steps. A band that passes a resting place is split there. A top image that hasn't settled is then moved on its own, by BFGS. A hop is given up if its ends relax to other places, if over 0.12 eV/Å is left on its top image, or if an atom jumps over 2.2 Å between images. In a larger cell BFGS relaxes each form and saddle to 0.01 eV/Å or for 110 steps, with a saddle kept from moving along its unstable mode, or along its band if none is found. It counts as lost there if its fastest atom's distance to one of its 4 nearest neighbours changes by over 0.3 Å. Any band still running 120 minutes into the search is stopped, and so is any relaxation at 180 minutes. Fixed settings of the denser bands in PET-OMat: up to 12 hops that still have no saddle, and may decide the easiest path or the barrier that was asked for, get such bands from two starts, and keep the lower. Those have 7 to 35 images between their ends, whatever number the run has set, and springs of 5 eV/Å². FIRE moves them whole for up to 250 steps, and only then do their top images climb, by BFGS. They are given up 220 minutes into the search, and in this potential the search's other two limits on time are 180 minutes longer than usual. Within one search, any second potential only recalculates the energies, with no atom moved, and its figures aren't given here.", "The remaining notes are on the crystal's structure and ground state.", "The crystal's relaxation began in space group R-3m with 20 atoms in the primitive cell, and didn't keep that symmetry.", "Without a U, the gap in r²SCAN of a compound with moments on an open d shell can be several times too narrow."]}, "run_times": {"this_calculation": ["The learned potential PET-OMat, relaxations and nudged elastic bands for an interstitial's hops, then single points of the smaller cell in MACE-MPA-0 (121 atoms, at least 32 paths, minima and saddles relaxed again with 241 atoms): 5.0 h on 16 vCPUs (AMD EPYC)."]}}